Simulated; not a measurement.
{"formula": "Sr3AsP", "space_group": "P2_1/c", "property": "Bader charges", "method": {"name": "r²SCAN+rVV10, with Bader's analysis of the density", "program": "our DFT code", "known_error": "In our tests on over 100 crystals, our DFT code's and VASP's mean charges of an element differed by 0.01 e in the median, and by about 0.3 e at most, in perchlorates, where our DFT code's match a calculation with all the electrons."}, "notes": ["A Bader charge is not an oxidation state: in a salt it's usually smaller, and in an alloy it also counts how the atoms share the space.", "Our own script averages the atoms' charges, and gives any maximum of the density on a bond between two like atoms of a non-metal or metalloid to those atoms."], "caution": "The crystal's structure or ground state is in some doubt; see the notes after the results.", "values": {"mean_charges_e": {"Sr": 1.38, "As": -2.07, "P": -2.06}, "mean_basin_volumes_Å3": {"Sr": 21.9, "As": 48.0, "P": 43.6}}, "structure": {"cell": {"a": 8.875, "b": 8.351, "c": 8.576, "beta": 98.25}, "sites": [["Sr", "4e", 0.0609, 0.009, 0.2241], ["Sr", "4e", 0.2775, 0.1129, 0.5882], ["Sr", "4e", 0.3754, 0.6969, 0.4965], ["As", "4e", 0.4166, 0.0727, 0.2639], ["P", "4e", 0.0557, 0.7196, 0.0117]], "relaxed_in": "r²SCAN+rVV10", "starting_structure": "a calculated one from the Alexandria database"}, "ground_state": {"method": "r²SCAN+rVV10", "program": "our DFT code", "energy_above_hull_meV_per_atom": 30, "magnetic_order": "none"}, "notes_on_the_results": {"notes": ["The remaining notes are on the crystal's structure and ground state.", "At its size, the gap in r²SCAN+rVV10 is typically 20 to 40% too narrow, by our tests, and can be under half the real one."]}, "run_times": {"this_property": ["Our DFT code, r²SCAN+rVV10 single point with Bader charges (20 atoms, 72 k-points): 27 s on 16 vCPUs (AMD EPYC)."]}}